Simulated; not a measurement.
{"property": "adsorption energy", "adsorbate": "CH4", "adsorbate_name": "methane", "adsorbate_formula": "CH4", "surface": "W(110), with half a layer of O in threefold hollows (2×1)", "series": ["Adsorption of the hydrides of C, N, O and F on W(110), with half a layer of O in threefold hollows (2×1), changing the element", "Adsorption of the fluoromethanes on W(110), with half a layer of O in threefold hollows (2×1), changing the number of F", "Adsorption of compounds of C on W(110), with half a layer of O in threefold hollows (2×1), changing the ligands", "Adsorption of the compounds MH4 on W(110), with half a layer of O in threefold hollows (2×1), changing the central atom M", "Adsorption of CH4 on metals with adsorbed O, changing the metal, with its usual cover of O"], "definition": "The energy of the slab with one adsorbate, less those of the relaxed clean slab and the free adsorbate, so that a negative one means binding. It has no zero-point, thermal or spin–orbit term.", "method": "Plane-wave PAW DFT, with a dipole correction and Gaussian smearing of 0.2 eV, extrapolated to none. r²SCAN+rVV10 relaxed the slabs at a cutoff of 570 eV with a Γ-centred 3×3 mesh. rev-vdW-DF2 and vdW-DF2 each relaxed the lowest structure and its references again, with no search of its own (so a looser form may be lower in it) and with the slab scaled to its own lattice, at 510 eV (570 for vdW-DF2). The free adsorbate is in a box, at Γ with 0.01 eV of smearing. The DFT code's cutoffs are the middle of a smooth edge, and its single points have its search for lower electronic states. The slab's runs have no spin.", "slab": "The slab was cut from the bulk crystal, with 4 atomic layers. The lowest 2 are held at the bulk's places. Its cell has 64 W and 8 O, and one adsorbate on one side, which is 0.88 per nm².", "search": "The learned potential PET-MAD with D3 and another learned potential proposed poses from 208 starts and 48 further moves. DFT took a few steps in 10 trials, and went on to relax 4. The search was for the whole molecule, and didn't look for its reactions, whose products may lie much lower. Starts were put in contact, so a barrier may lie between the gas and a structure here.", "known_errors": "This sort of face wasn't checked against measurements. On others r²SCAN+rVV10 mostly bound small adsorbates too strongly, with mean errors of 23% for atoms, radicals and CO on bare metals, 31% for other molecules there and 41% on bare conducting compounds. Against the RPA on its own structures, on Cu, Ru, Mo and TiN, r²SCAN+rVV10 bound molecules more strongly by 0.42 eV on average (44%, in 38 cases), and atoms and radicals by 0.45 eV (12%, in 17). rev-vdW-DF2 did so by 21% and 13%. In 70 random cases, two searches that were at least as thorough as this one differed by over 0.05 eV in five (by up to 1.2 eV, or about 50%), and in a sixth only one of them found a minimum with the molecule whole. So a lower structure is missed in a few per cent or more. In 25 cases, 1.3 to 2 times the area moved the energy by 0.02 eV on average (1%), and 0.19 at most. On ten metallic faces two more held layers moved CO's and O's energies by 0.06 eV on average (2%), and by 0.13 at most.", "adsorption_energy_eV": {"r²SCAN+rVV10": -0.2, "rev-vdW-DF2": -0.15, "vdW-DF2": -0.16}, "agreement": "The 3 functionals agree on the sign. They span 0.05 eV, or 25% of r²SCAN+rVV10's value.", "in_r²SCAN+rVV10": {"geometry": {"about": "A bond here is a distance within 0.4 Å of the sum of two covalent radii, or 0.3 Å with H.", "binding": "No atom of it is within bonding distance of the surface, and it has no ordinary hydrogen bond.", "pair_that_comes_nearest_to_a_bond_ang": {"adsorbate H to surface W": 3.29}, "height_of_its_lowest_C_over_the_outermost_O_ang": 2.41, "its_most_changed_bonds_free_and_adsorbed_ang": {"C–H": [[1.087, 1.091], [1.087, 1.089], [1.088, 1.089], [1.088, 1.089]]}, "largest_move_in_the_slab_but_for_H_ang": {"O": 0.0}, "shortest_distance_to_its_periodic_images_ang": 9.36}, "parts_of_the_energy_eV": {"straining_the_slab": 0.0, "straining_the_adsorbate": 0.0, "joining_the_two_in_those_shapes": -0.2}, "rVV10's_term_within_the_whole_eV": -0.13, "bader_charges_e": {"net_on_the_adsorbate's_atoms": -0.01}, "dipole_of_the_free_adsorbate_debye": 0.0, "work_function_clean_and_covered_eV": [5.13, 5.02], "d_band_centre_of_the_clean_site_from_the_fermi_level_eV": {"W": -0.18}, "vibrations": {"about": "Harmonic and unscaled. The slab is fixed. Modes against the surface are rough, and those under 100 cm⁻¹ aren't listed.", "free_per_cm": [3151, 3149, 3149, 3031, 1561, 1561, 1326, 1325, 1325], "adsorbed_per_cm": [3135, 3134, 3115, 3007, 1548, 1546, 1320, 1320, 1308, 139, 130], "change_of_zero_point_energy_on_adsorption_eV": 0.02}, "structure": {"about": "In Å, from the slab's nearest atom, with z along the outward normal.", "cell_ang": [[10.951, 0.0, 0.0], [-3.65, 10.325, 0.0], [0.0, 0.0, 25.0]], "adsorbate": ["C 2.87 -0.45 2.41", "H 3.31 -1.35 1.97", "H 1.84 -0.35 2.09", "H 3.45 0.42 2.10", "H 2.91 -0.54 3.50"], "nearest_atoms_of_the_slab": ["O 0.00 0.00 0.00", "O 5.48 0.00 0.00", "O 0.91 -2.58 0.00", "O 4.56 2.58 0.00", "W 4.04 -0.82 -1.19", "W 1.42 -0.93 -1.14", "W 3.13 1.76 -1.20", "O 6.39 -2.58 0.00", "W 2.33 -3.51 -1.14", "W 0.51 1.65 -1.14"]}}, "as_the_other_functionals_relaxed_it": {"rev-vdW-DF2": {"lattice_longer_by_percent": 0.3, "distance_from_its_H_to_W_ang": 3.53}, "vdW-DF2": {"lattice_longer_by_percent": 2.7, "distance_from_its_H_to_W_ang": 3.52}}, "orbital_levels_from_the_vacuum_eV": {"about": "An empty level within 1.2 eV of the vacuum is left out.", "r²SCAN+rVV10": {"free_adsorbate": {"highest_filled": -9.78}}}, "runs_below": "They are those on the slab with its adsorbate, and any that ran out of memory. The references' had like inputs, and are left out with their warnings. The first steps were stopped after six on purpose, which the DFT code can call a failure.", "run_times": ["relaxations with a learned potential, and not DFT (77 atoms): 15 s on one shared H100.", "search for poses with the learned potential PET-MAD-S 1.6.0 and D3 (77 atoms): 394 s on 16 vCPUs (AMD EPYC).", "r²SCAN+rVV10 first steps from several poses in the DFT code, 3 runs (77 atoms): 909 to 2,947 s each on 8 vCPUs (AMD EPYC, Intel Xeon).", "r²SCAN+rVV10 relaxation, 3 runs (77 atoms): 120 to 270 s each on 8 vCPUs (AMD EPYC, Intel Xeon).", "r²SCAN+rVV10 forces at displaced structures, for vibrations, in the DFT code (77 atoms): 2,984 s on 8 vCPUs (AMD EPYC).", "run in the DFT code that needed more memory, 2 runs: 442 to 485 s each on 8 vCPUs (AMD EPYC).", "r²SCAN+rVV10 single point (77 atoms): 225 s on 16 vCPUs (AMD EPYC).", "r²SCAN+rVV10 single point, 3 runs (77 atoms): 321 to 395 s each on 8 vCPUs (AMD EPYC).", "rev-vdW-DF2 relaxation (77 atoms): 1,310 s on 8 vCPUs (Intel Xeon).", "rev-vdW-DF2 single point (77 atoms): 166 s on 8 vCPUs (Intel Xeon).", "vdW-DF2 relaxation (77 atoms): 1,158 s on 8 vCPUs (AMD EPYC).", "vdW-DF2 single point (77 atoms): 127 s on 8 vCPUs (AMD EPYC)."]}